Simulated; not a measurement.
{"formula": "Fe2Ni3Ir5", "space_group": "C2/m", "property": "electric field gradients and quadrupole couplings", "method": {"name": "r²SCAN", "program": "our DFT code", "known_error": "These runs use our DFT code's usual PAW data, as the ground state did."}, "notes": ["The gradients are for atoms at rest. Vzz is the tensor's principal value of largest size. A coupling is the size of eQVzz/h, for the isotope's tabulated quadrupole moment Q (Stone, IAEA, INDC(NDS)-0833, 2021). A site's number counts its element's sites in the structure's order.", "Spin–orbit coupling is left out, which can move the gradients at and beside Ir. In our tests it moved some heavy elements' by next to nothing, and Bi's in Bi₂Se₃ by over half.", "The gradients are those of the magnetic state, whose order, uneven filling of the orbitals or slight distortion can give a site a gradient or an asymmetry that the structure's symmetry forbids. Where it makes a site's atoms differ, the largest is given. An NQR line leaves out the hyperfine field of that order, which would split it.", "The remaining notes are on the crystal's structure and ground state.", "r²SCAN puts the magnetic metals Cr, Fe and Co too low in energy beside many of their compounds, so one that has been made can seem unstable, most of all where that element is among its competing phases.", "r²SCAN can give a metal moments that are too large, or that the real one lacks, and can choose the wrong order."], "caution": "Some of these results are doubtful; see the notes after them.", "structure": {"cell": {"a": 8.304, "b": 3.651, "c": 8.437, "beta": 90.76}, "sites": [["Fe", "4i", 0.1945, 0, 0.3968], ["Ni", "2a", 0, 0, 0], ["Ni", "4i", 0.1058, 0, 0.696], ["Ir", "2d", 0, 0.5, 0.5], ["Ir", "4i", 0.299, 0, 0.105], ["Ir", "4i", 0.4045, 0, 0.7981]], "relaxed_in": "r²SCAN", "starting_structure": "a calculated one from the Alexandria database"}, "values": {"sites": {"Fe": {"Vzz_1e21_V_per_m2": 0.92, "asymmetry": 0.02}, "Ni1": {"Vzz_1e21_V_per_m2": -2.89, "asymmetry": 0.38, "isotope": "61Ni", "quadrupole_coupling_size_MHz": 11.3, "highest_NQR_line_MHz": 5.79}, "Ni2": {"Vzz_1e21_V_per_m2": 0.42, "asymmetry": 0.26, "isotope": "61Ni", "quadrupole_coupling_size_MHz": 1.64, "highest_NQR_line_MHz": 0.83}, "Ir1": {"Vzz_1e21_V_per_m2": -9.57, "asymmetry": 0.02, "Vzz_axis": "towards a neighbouring Ir", "isotope": "191Ir", "quadrupole_coupling_size_MHz": 189, "highest_NQR_line_MHz": 94.4}, "Ir2": {"Vzz_1e21_V_per_m2": -6.2, "asymmetry": 0.42, "Vzz_axis": "at 77° to its shortest bond (to Ir)", "isotope": "191Ir", "quadrupole_coupling_size_MHz": 122, "highest_NQR_line_MHz": 63.0}, "Ir3": {"Vzz_1e21_V_per_m2": -8.04, "asymmetry": 0.76, "Vzz_axis": "at 69° to its shortest bond (to Fe)", "isotope": "191Ir", "quadrupole_coupling_size_MHz": 159, "highest_NQR_line_MHz": 86.6}}}, "ground_state": {"method": "r²SCAN", "program": "our DFT code", "energy_above_hull_meV_per_atom": 31, "magnetic_order": "antiferromagnetic"}, "notes_on_the_results": {"notes": ["By Löwdin's projections in our DFT code, Ir1's d orbitals hold 8.08 electrons, and dxy + dx²−y² − (dxz + dyz)/2 − dz² is +0.14, with z along the axis of Vzz; Ir2's d orbitals hold 7.95 electrons, and dxy + dx²−y² − (dxz + dyz)/2 − dz² is −0.10, with z along the axis of Vzz; Ir3's d orbitals hold 7.95 electrons, and dxy + dx²−y² − (dxz + dyz)/2 − dz² is 0.00, with z along the axis of Vzz. These counts move charge from anions to cations, so they compare only between sites with like neighbours, and to about 0.03 electron. A positive imbalance makes Vzz more positive, but uneven p orbitals, which aren't counted, often outweigh it.", "The gradient at Ir1, Ir2 and Ir3 is less sure than the known error says.", "The gradient at Ni1 and Ni2 is less sure than the known error says. In our repeats of gradients over 0.3 × 10²¹ V/m² that passed our other checks, our DFT code's and VASP's sizes differed by over a quarter at 17 of 48 sites of Ni, against 4% of the sites of most other elements.", "At Fe, Ni1 and Ni2, a coarser mesh of k-points may change the gradient by up to a quarter, or by 0.04 × 10²¹ V/m² where it is small."]}, "run_times": {"this_property": ["Our DFT code, r²SCAN single point with electric field gradients (20 atoms, 768 k-points, spin-polarised): 6.0 min on 16 vCPUs (Intel Xeon).", "Our DFT code, r²SCAN single point with electric field gradients on a coarser k-mesh as a check (20 atoms, 405 k-points, spin-polarised): 8.9 min on 16 vCPUs (Intel Xeon).", "Our DFT code, r²SCAN single point (20 atoms, 405 k-points, spin-polarised): 3.7 min on 16 vCPUs (Intel Xeon).", "Together these used 5.0 vCPU-hours."]}}